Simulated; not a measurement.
{"series": "one dangling bond's passivants (at H115, a dangling bond on Ga, backed by two As and one O) in a stack of Al₂O₃ on Ga-terminated GaAs(001), by the passivant", "what_changes": "the passivant", "about": "These values are gathered from the members' own records, and the series may have further members that aren't given here. A pair of members is compared in the methods that have both. The methods disagree on it if two put it in opposite orders, each by more than any stated margin, and it's otherwise too close to tell if one is within that margin. Signs are counted likewise. A percentage is null where the mean size is within the margin. Agreement between methods doesn't show that they're right.", "quantities": [{"quantity": "the binding energy against the free atoms or radicals, in eV, with the Fermi level at mid-gap in GaAs", "methods_and_checks": ["Plane-wave PAW DFT, with waves that fade out about a cutoff of 510 eV and end at 561, the one k-point (¼, ¼, ¼) and 0.01 eV of Gaussian smearing. The meta-GGA r²SCAN and the screened hybrid HSE06 each relaxed all the atoms, at a fixed lattice. The learned potential PET-MAD proposed the forms. Each defect is in its lowest held charge, and a group such as OH is whole unless a note says otherwise. A layer's band edges are calculated apart, in the same functional on a k-mesh, and lined up by the potential at its inner atoms. They are the bulk material's, and lack a thin layer's confinement, though a monolayer's are those of the lone sheet. A crystal's have r²SCAN's shift from spin–orbit coupling, which nothing else has, and a glass's lie in the tails of its bands. Against 10 measured activation energies of H₂'s reaction with dangling bonds and of the H's loss, with zero-point terms, HSE06 was 0.35 eV off on average (16% of their size). That missed our marks, but beat predicting no change between like cases. The others' mean misses were: HISS 0.36 eV (17%), r²SCAN 0.39 eV (18%). At the Si and Ge of a channel, its barriers counted from H₂ in the gas were on average 0.33 eV too low (21%), and its energies to free an H atom 0.48 eV too high (18%). Some of the measured barriers count from H₂ dissolved in the oxide, which could move that first error by 0.1 eV (6%) either way. Those are all in Si, SiGe, SiC or SiO₂, and no other material's, passivant's or step's energy was checked. r²SCAN's anharmonic X–H stretches were on average 2.6% from 12 measured ones, some of them on free surfaces. That failed our check, as it did no better between like cases than predicting no change. Against 10 measured levels of dangling bonds at Si and SiC under SiO₂, HSE06 was 0.58 eV off on average (28% of the gap). That failed our check, as it did no better between like cases than predicting no change. On Si its +1/0 levels were on average 0.31 eV too low (28%), and its 0/−1 levels 0.13 eV too high (12%). On SiC those of a C adatom over a second-layer C, which may not be the measured centre, were 2.01 eV too high (62%). Against 46 measured levels of main-group defects in bulk crystals, placed in the middle of such stacks' channels, HSE06 gave a value for 43, and was 0.13 eV off on average (7% of the gap). That missed our marks, but beat predicting no change between like cases. Against 24 measured levels of transition metals placed likewise, HSE06 was 0.18 eV off on average (13% of the gap). That passed our check. Against 9 measured levels in insulators, which are less surely assigned, HSE06 gave a value for 7, and was 0.54 eV off on average (8% of the insulator's calculated gap), mostly too low. That missed our marks, but beat predicting no change between like cases. Against 36 measured valence offsets at insulators, HSE06 was 0.73 eV off on average (36% of their size), mostly too low. That missed our marks, but beat predicting no change between like cases. HSE06's isotropic hyperfine couplings were a median of 22% from 9 measured ones. That missed our marks, but beat predicting no change between like cases. For Al₂O₃ on Ga-terminated GaAs(001), the HSE06 barrier for holes from GaAs into amorphous Al₂O₃, as a mean over its interfaces, is 0.04 eV (1%) under the median of 3 laboratories' measurements, which span 0.7 eV. For Al₂O₃ on Ga-terminated GaAs(001), the HSE06 barrier for electrons from the valence edge of GaAs into amorphous Al₂O₃, as a mean over its interfaces, is 0.83 eV (24%) under the median of 2 laboratories' measurements. "], "members": [{"member": "Cl", "note": "At mid-gap HSE06 has the charge +1 when bare, and 0 with the passivant. The stack was built round an H atom at this site, so a larger passivant may have less room than one that was there as the insulator grew. In HSE06 the passivant isn't only a cap, as it also bonds to other atoms: in charge 0, Al181. Such a charge's energies aren't those of one bond. Bare: In charge +1 the atoms ended in different forms in HSE06 and r²SCAN, so part of their difference is one of structure.", "HSE06": 2.98, "HISS": 3.03, "r²SCAN": 3.29}, {"member": "F", "note": "At mid-gap HSE06 has the charge +1 when bare, and 0 with the passivant. The stack was built round an H atom at this site, so a larger passivant may have less room than one that was there as the insulator grew. In HSE06 the passivant isn't only a cap, as it also bonds to other atoms: in charge 0, Al181. Such a charge's energies aren't those of one bond. Bare: In charge +1 the atoms ended in different forms in HSE06 and r²SCAN, so part of their difference is one of structure.", "HSE06": 5.23, "HISS": 5.34, "r²SCAN": 5.62}, {"member": "H", "note": "At mid-gap HSE06 has the charge +1 when bare, and 0 with the passivant. Bare: In charge +1 the atoms ended in different forms in HSE06 and r²SCAN, so part of their difference is one of structure.", "HSE06": 2.61, "HISS": 2.64, "r²SCAN": 2.83}, {"member": "NH₂", "note": "At mid-gap HSE06 has the charge +1 when bare, and 0 with the passivant. The stack was built round an H atom at this site, so a larger passivant may have less room than one that was there as the insulator grew. In HSE06 the passivant isn't only a cap, as it also bonds to other atoms: in charge 0, Al181. Such a charge's energies aren't those of one bond. Bare: In charge +1 the atoms ended in different forms in HSE06 and r²SCAN, so part of their difference is one of structure.", "HSE06": 3.27, "HISS": 3.34, "r²SCAN": 3.51}, {"member": "OH", "note": "At mid-gap HSE06 has the charge +1 when bare, and 0 with the passivant. The stack was built round an H atom at this site, so a larger passivant may have less room than one that was there as the insulator grew. In HSE06 the passivant isn't only a cap, as it also bonds to other atoms: in charge 0, Al181. Such a charge's energies aren't those of one bond. Bare: In charge +1 the atoms ended in different forms in HSE06 and r²SCAN, so part of their difference is one of structure. With the passivant: In charge 0 the atoms ended in different forms in HSE06 and r²SCAN, so part of their difference is one of structure.", "HSE06": 4.19, "HISS": 4.35, "r²SCAN": 4.51}, {"member": "SH", "note": "At mid-gap HSE06 has the charge +1 when bare, and 0 with the passivant. The stack was built round an H atom at this site, so a larger passivant may have less room than one that was there as the insulator grew. In HSE06 the passivant isn't only a cap, as it also bonds to other atoms: in charge 0, Al181. Such a charge's energies aren't those of one bond. Bare: In charge +1 the atoms ended in different forms in HSE06 and r²SCAN, so part of their difference is one of structure.", "HSE06": 2.14, "HISS": 2.36, "r²SCAN": 2.42}], "agreement": {"margin": 0.05, "all methods": {"on_each_member's_sign": {"agree": 6, "disagree": 0}, "on_each_pair's_order": {"agree": 15, "disagree": 0}}, "HISS against HSE06": {"on_each_member's_sign": {"agree": 6, "disagree": 0}, "on_each_pair's_order": {"agree": 15, "disagree": 0}, "mean_difference": 0.107, "mean_absolute_difference_as_percent_of_the_mean_size": 3.1, "mean_absolute_difference_in_changes_between_members_as_percent_of_their_mean_size": 6.4}, "r²SCAN against HSE06": {"on_each_member's_sign": {"agree": 6, "disagree": 0}, "on_each_pair's_order": {"agree": 15, "disagree": 0}, "mean_difference": 0.293, "mean_absolute_difference_as_percent_of_the_mean_size": 8.6, "mean_absolute_difference_in_changes_between_members_as_percent_of_their_mean_size": 5.5}}}, {"quantity": "the energy that passivation takes up, in eV, with atoms exchanged with their elements and the Fermi level at mid-gap in GaAs", "methods_and_checks": ["Plane-wave PAW DFT, with waves that fade out about a cutoff of 510 eV and end at 561, the one k-point (¼, ¼, ¼) and 0.01 eV of Gaussian smearing. The meta-GGA r²SCAN and the screened hybrid HSE06 each relaxed all the atoms, at a fixed lattice. The learned potential PET-MAD proposed the forms. Each defect is in its lowest held charge, and a group such as OH is whole unless a note says otherwise. A layer's band edges are calculated apart, in the same functional on a k-mesh, and lined up by the potential at its inner atoms. They are the bulk material's, and lack a thin layer's confinement, though a monolayer's are those of the lone sheet. A crystal's have r²SCAN's shift from spin–orbit coupling, which nothing else has, and a glass's lie in the tails of its bands. Against 10 measured activation energies of H₂'s reaction with dangling bonds and of the H's loss, with zero-point terms, HSE06 was 0.35 eV off on average (16% of their size). That missed our marks, but beat predicting no change between like cases. The others' mean misses were: HISS 0.36 eV (17%), r²SCAN 0.39 eV (18%). At the Si and Ge of a channel, its barriers counted from H₂ in the gas were on average 0.33 eV too low (21%), and its energies to free an H atom 0.48 eV too high (18%). Some of the measured barriers count from H₂ dissolved in the oxide, which could move that first error by 0.1 eV (6%) either way. Those are all in Si, SiGe, SiC or SiO₂, and no other material's, passivant's or step's energy was checked. r²SCAN's anharmonic X–H stretches were on average 2.6% from 12 measured ones, some of them on free surfaces. That failed our check, as it did no better between like cases than predicting no change. Against 10 measured levels of dangling bonds at Si and SiC under SiO₂, HSE06 was 0.58 eV off on average (28% of the gap). That failed our check, as it did no better between like cases than predicting no change. On Si its +1/0 levels were on average 0.31 eV too low (28%), and its 0/−1 levels 0.13 eV too high (12%). On SiC those of a C adatom over a second-layer C, which may not be the measured centre, were 2.01 eV too high (62%). Against 46 measured levels of main-group defects in bulk crystals, placed in the middle of such stacks' channels, HSE06 gave a value for 43, and was 0.13 eV off on average (7% of the gap). That missed our marks, but beat predicting no change between like cases. Against 24 measured levels of transition metals placed likewise, HSE06 was 0.18 eV off on average (13% of the gap). That passed our check. Against 9 measured levels in insulators, which are less surely assigned, HSE06 gave a value for 7, and was 0.54 eV off on average (8% of the insulator's calculated gap), mostly too low. That missed our marks, but beat predicting no change between like cases. Against 36 measured valence offsets at insulators, HSE06 was 0.73 eV off on average (36% of their size), mostly too low. That missed our marks, but beat predicting no change between like cases. HSE06's isotropic hyperfine couplings were a median of 22% from 9 measured ones. That missed our marks, but beat predicting no change between like cases. For Al₂O₃ on Ga-terminated GaAs(001), the HSE06 barrier for holes from GaAs into amorphous Al₂O₃, as a mean over its interfaces, is 0.04 eV (1%) under the median of 3 laboratories' measurements, which span 0.7 eV. For Al₂O₃ on Ga-terminated GaAs(001), the HSE06 barrier for electrons from the valence edge of GaAs into amorphous Al₂O₃, as a mean over its interfaces, is 0.83 eV (24%) under the median of 2 laboratories' measurements. "], "members": [{"member": "Cl", "note": "At mid-gap HSE06 has the charge +1 when bare, and 0 with the passivant. The stack was built round an H atom at this site, so a larger passivant may have less room than one that was there as the insulator grew. In HSE06 the passivant isn't only a cap, as it also bonds to other atoms: in charge 0, Al181. Such a charge's energies aren't those of one bond. Bare: In charge +1 the atoms ended in different forms in HSE06 and r²SCAN, so part of their difference is one of structure.", "HSE06": -1.67, "HISS": -1.83, "r²SCAN": -2.0}, {"member": "F", "note": "At mid-gap HSE06 has the charge +1 when bare, and 0 with the passivant. The stack was built round an H atom at this site, so a larger passivant may have less room than one that was there as the insulator grew. In HSE06 the passivant isn't only a cap, as it also bonds to other atoms: in charge 0, Al181. Such a charge's energies aren't those of one bond. Bare: In charge +1 the atoms ended in different forms in HSE06 and r²SCAN, so part of their difference is one of structure.", "HSE06": -4.46, "HISS": -4.69, "r²SCAN": -4.76}, {"member": "Ge in place of the Ga", "note": "At mid-gap HSE06 has the charge +1 when bare, and 0 with the passivant. Bare: In charge +1 the atoms ended in different forms in HSE06 and r²SCAN, so part of their difference is one of structure.", "HSE06": 0.65, "HISS": 0.84, "r²SCAN": 0.52}, {"member": "H", "note": "At mid-gap HSE06 has the charge +1 when bare, and 0 with the passivant. Bare: In charge +1 the atoms ended in different forms in HSE06 and r²SCAN, so part of their difference is one of structure.", "HSE06": -0.34, "HISS": -0.38, "r²SCAN": -0.5}, {"member": "Mg in place of the Ga", "note": "At mid-gap HSE06 has the charge +1 when bare, and 0 with the passivant. Bare: In charge +1 the atoms ended in different forms in HSE06 and r²SCAN, so part of their difference is one of structure. With the passivant: In HSE06's charge +2, +1 and 0 every held start rebonded, so that the defect left the site at which it was made, or spread into the glass.", "HSE06": -1.76, "HISS": -2.01, "r²SCAN": -1.97}, {"member": "NH₂", "note": "At mid-gap HSE06 has the charge +1 when bare, and 0 with the passivant. The stack was built round an H atom at this site, so a larger passivant may have less room than one that was there as the insulator grew. In HSE06 the passivant isn't only a cap, as it also bonds to other atoms: in charge 0, Al181. Such a charge's energies aren't those of one bond. Bare: In charge +1 the atoms ended in different forms in HSE06 and r²SCAN, so part of their difference is one of structure.", "HSE06": -1.79, "HISS": -1.98, "r²SCAN": -2.02}, {"member": "OH", "note": "At mid-gap HSE06 has the charge +1 when bare, and 0 with the passivant. The stack was built round an H atom at this site, so a larger passivant may have less room than one that was there as the insulator grew. In HSE06 the passivant isn't only a cap, as it also bonds to other atoms: in charge 0, Al181. Such a charge's energies aren't those of one bond. Bare: In charge +1 the atoms ended in different forms in HSE06 and r²SCAN, so part of their difference is one of structure. With the passivant: In charge 0 the atoms ended in different forms in HSE06 and r²SCAN, so part of their difference is one of structure.", "HSE06": -3.8, "HISS": -4.12, "r²SCAN": -4.06}, {"member": "SH", "note": "At mid-gap HSE06 has the charge +1 when bare, and 0 with the passivant. The stack was built round an H atom at this site, so a larger passivant may have less room than one that was there as the insulator grew. In HSE06 the passivant isn't only a cap, as it also bonds to other atoms: in charge 0, Al181. Such a charge's energies aren't those of one bond. Bare: In charge +1 the atoms ended in different forms in HSE06 and r²SCAN, so part of their difference is one of structure.", "HSE06": -0.79, "HISS": -1.12, "r²SCAN": -0.98}, {"member": "Si in place of the Ga", "note": "At mid-gap HSE06 has the charge +1 when bare, and 0 with the passivant. Bare: In charge +1 the atoms ended in different forms in HSE06 and r²SCAN, so part of their difference is one of structure. With the passivant: In charge +2 the atoms ended in different forms in HSE06 and r²SCAN, so part of their difference is one of structure.", "HSE06": 0.73, "HISS": 0.92, "r²SCAN": 0.62}], "agreement": {"margin": 0.05, "all methods": {"on_each_member's_sign": {"agree": 9, "disagree": 0}, "on_each_pair's_order": {"agree": 33, "disagree": 0, "too_close_to_tell": 3}}, "HISS against HSE06": {"on_each_member's_sign": {"agree": 9, "disagree": 0}, "on_each_pair's_order": {"agree": 35, "disagree": 0, "too_close_to_tell": 1}, "mean_difference": -0.127, "mean_absolute_difference_as_percent_of_the_mean_size": 11.9, "mean_absolute_difference_in_changes_between_members_as_percent_of_their_mean_size": 10.8}, "r²SCAN against HSE06": {"on_each_member's_sign": {"agree": 9, "disagree": 0}, "on_each_pair's_order": {"agree": 33, "disagree": 0, "too_close_to_tell": 3}, "mean_difference": -0.213, "mean_absolute_difference_as_percent_of_the_mean_size": 12.0, "mean_absolute_difference_in_changes_between_members_as_percent_of_their_mean_size": 4.3}}}, {"quantity": "the level +2/+1 with the passivant, in eV over the valence edge of GaAs", "methods_and_checks": ["Plane-wave PAW DFT, with waves that fade out about a cutoff of 510 eV and end at 561, the one k-point (¼, ¼, ¼) and 0.01 eV of Gaussian smearing. The meta-GGA r²SCAN and the screened hybrid HSE06 each relaxed all the atoms, at a fixed lattice. The learned potential PET-MAD proposed the forms. Each defect is in its lowest held charge, and a group such as OH is whole unless a note says otherwise. A layer's band edges are calculated apart, in the same functional on a k-mesh, and lined up by the potential at its inner atoms. They are the bulk material's, and lack a thin layer's confinement, though a monolayer's are those of the lone sheet. A crystal's have r²SCAN's shift from spin–orbit coupling, which nothing else has, and a glass's lie in the tails of its bands. Against 10 measured activation energies of H₂'s reaction with dangling bonds and of the H's loss, with zero-point terms, HSE06 was 0.35 eV off on average (16% of their size). That missed our marks, but beat predicting no change between like cases. The others' mean misses were: HISS 0.36 eV (17%), r²SCAN 0.39 eV (18%). At the Si and Ge of a channel, its barriers counted from H₂ in the gas were on average 0.33 eV too low (21%), and its energies to free an H atom 0.48 eV too high (18%). Some of the measured barriers count from H₂ dissolved in the oxide, which could move that first error by 0.1 eV (6%) either way. Those are all in Si, SiGe, SiC or SiO₂, and no other material's, passivant's or step's energy was checked. r²SCAN's anharmonic X–H stretches were on average 2.6% from 12 measured ones, some of them on free surfaces. That failed our check, as it did no better between like cases than predicting no change. Against 10 measured levels of dangling bonds at Si and SiC under SiO₂, HSE06 was 0.58 eV off on average (28% of the gap). That failed our check, as it did no better between like cases than predicting no change. On Si its +1/0 levels were on average 0.31 eV too low (28%), and its 0/−1 levels 0.13 eV too high (12%). On SiC those of a C adatom over a second-layer C, which may not be the measured centre, were 2.01 eV too high (62%). Against 46 measured levels of main-group defects in bulk crystals, placed in the middle of such stacks' channels, HSE06 gave a value for 43, and was 0.13 eV off on average (7% of the gap). That missed our marks, but beat predicting no change between like cases. Against 24 measured levels of transition metals placed likewise, HSE06 was 0.18 eV off on average (13% of the gap). That passed our check. Against 9 measured levels in insulators, which are less surely assigned, HSE06 gave a value for 7, and was 0.54 eV off on average (8% of the insulator's calculated gap), mostly too low. That missed our marks, but beat predicting no change between like cases. Against 36 measured valence offsets at insulators, HSE06 was 0.73 eV off on average (36% of their size), mostly too low. That missed our marks, but beat predicting no change between like cases. HSE06's isotropic hyperfine couplings were a median of 22% from 9 measured ones. That missed our marks, but beat predicting no change between like cases. For Al₂O₃ on Ga-terminated GaAs(001), the HSE06 barrier for holes from GaAs into amorphous Al₂O₃, as a mean over its interfaces, is 0.04 eV (1%) under the median of 3 laboratories' measurements, which span 0.7 eV. For Al₂O₃ on Ga-terminated GaAs(001), the HSE06 barrier for electrons from the valence edge of GaAs into amorphous Al₂O₃, as a mean over its interfaces, is 0.83 eV (24%) under the median of 2 laboratories' measurements. "], "members": [{"member": "Ge in place of the Ga", "note": "Bare: In charge +1 the atoms ended in different forms in HSE06 and r²SCAN, so part of their difference is one of structure.", "HSE06": -0.24, "HISS": -0.14, "TASK": -0.49, "r²SCAN": -0.49}, {"member": "Mg in place of the Ga", "note": "In HSE06 these two charges are never the lowest together. Bare: In charge +1 the atoms ended in different forms in HSE06 and r²SCAN, so part of their difference is one of structure. With the passivant: In HSE06's charge +2, +1 and 0 every held start rebonded, so that the defect left the site at which it was made, or spread into the glass.", "r²SCAN": 0.02}, {"member": "Si in place of the Ga", "note": "Bare: In charge +1 the atoms ended in different forms in HSE06 and r²SCAN, so part of their difference is one of structure. With the passivant: In charge +2 the atoms ended in different forms in HSE06 and r²SCAN, so part of their difference is one of structure.", "HSE06": 0.24, "TASK": 0.11, "r²SCAN": -0.12}]}, {"quantity": "the level +1/0 with the passivant, in eV over the valence edge of GaAs", "methods_and_checks": ["Plane-wave PAW DFT, with waves that fade out about a cutoff of 510 eV and end at 561, the one k-point (¼, ¼, ¼) and 0.01 eV of Gaussian smearing. The meta-GGA r²SCAN and the screened hybrid HSE06 each relaxed all the atoms, at a fixed lattice. The learned potential PET-MAD proposed the forms. Each defect is in its lowest held charge, and a group such as OH is whole unless a note says otherwise. A layer's band edges are calculated apart, in the same functional on a k-mesh, and lined up by the potential at its inner atoms. They are the bulk material's, and lack a thin layer's confinement, though a monolayer's are those of the lone sheet. A crystal's have r²SCAN's shift from spin–orbit coupling, which nothing else has, and a glass's lie in the tails of its bands. Against 10 measured activation energies of H₂'s reaction with dangling bonds and of the H's loss, with zero-point terms, HSE06 was 0.35 eV off on average (16% of their size). That missed our marks, but beat predicting no change between like cases. The others' mean misses were: HISS 0.36 eV (17%), r²SCAN 0.39 eV (18%). At the Si and Ge of a channel, its barriers counted from H₂ in the gas were on average 0.33 eV too low (21%), and its energies to free an H atom 0.48 eV too high (18%). Some of the measured barriers count from H₂ dissolved in the oxide, which could move that first error by 0.1 eV (6%) either way. Those are all in Si, SiGe, SiC or SiO₂, and no other material's, passivant's or step's energy was checked. r²SCAN's anharmonic X–H stretches were on average 2.6% from 12 measured ones, some of them on free surfaces. That failed our check, as it did no better between like cases than predicting no change. Against 10 measured levels of dangling bonds at Si and SiC under SiO₂, HSE06 was 0.58 eV off on average (28% of the gap). That failed our check, as it did no better between like cases than predicting no change. On Si its +1/0 levels were on average 0.31 eV too low (28%), and its 0/−1 levels 0.13 eV too high (12%). On SiC those of a C adatom over a second-layer C, which may not be the measured centre, were 2.01 eV too high (62%). Against 46 measured levels of main-group defects in bulk crystals, placed in the middle of such stacks' channels, HSE06 gave a value for 43, and was 0.13 eV off on average (7% of the gap). That missed our marks, but beat predicting no change between like cases. Against 24 measured levels of transition metals placed likewise, HSE06 was 0.18 eV off on average (13% of the gap). That passed our check. Against 9 measured levels in insulators, which are less surely assigned, HSE06 gave a value for 7, and was 0.54 eV off on average (8% of the insulator's calculated gap), mostly too low. That missed our marks, but beat predicting no change between like cases. Against 36 measured valence offsets at insulators, HSE06 was 0.73 eV off on average (36% of their size), mostly too low. That missed our marks, but beat predicting no change between like cases. HSE06's isotropic hyperfine couplings were a median of 22% from 9 measured ones. That missed our marks, but beat predicting no change between like cases. For Al₂O₃ on Ga-terminated GaAs(001), the HSE06 barrier for holes from GaAs into amorphous Al₂O₃, as a mean over its interfaces, is 0.04 eV (1%) under the median of 3 laboratories' measurements, which span 0.7 eV. For Al₂O₃ on Ga-terminated GaAs(001), the HSE06 barrier for electrons from the valence edge of GaAs into amorphous Al₂O₃, as a mean over its interfaces, is 0.83 eV (24%) under the median of 2 laboratories' measurements. "], "members": [{"member": "Ge in place of the Ga", "note": "Bare: In charge +1 the atoms ended in different forms in HSE06 and r²SCAN, so part of their difference is one of structure.", "HSE06": 0.04, "HISS": 0.22, "TASK": -0.1, "r²SCAN": -0.16}, {"member": "Mg in place of the Ga", "note": "In HSE06 these two charges are never the lowest together. Bare: In charge +1 the atoms ended in different forms in HSE06 and r²SCAN, so part of their difference is one of structure. With the passivant: In HSE06's charge +2, +1 and 0 every held start rebonded, so that the defect left the site at which it was made, or spread into the glass.", "HSE06": -0.21, "HISS": -0.09, "TASK": -0.64, "r²SCAN": -0.41}, {"member": "Si in place of the Ga", "note": "Bare: In charge +1 the atoms ended in different forms in HSE06 and r²SCAN, so part of their difference is one of structure. With the passivant: In charge +2 the atoms ended in different forms in HSE06 and r²SCAN, so part of their difference is one of structure.", "HSE06": 0.54, "HISS": 0.8, "TASK": 0.56}]}]}